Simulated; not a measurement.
{"formula": "K3InPu2S6", "space_group": "C2/m", "property": "effective masses", "method": {"name": "r²SCAN+rVV10 without spin–orbit coupling or phonons, as the bare bands' conductivity masses, averaged over each edge's carriers at 300 K", "program": "The DFT code and BoltzTraP2 26.3.1"}, "notes": ["A carrier's mass is the harmonic mean over directions.", "The distance to the next band is the least at one k-point, among the states within 0.1 eV of the edge.", "The masses are averaged over magnetic domains.", "The moments are held in their order, which a real crystal may have lost at 300 K. Another order, even of nearly the same energy, can halve or double a heavy mass.", "Values are capped at 50 mₑ. A heavier mass is only rough, and the interpolation's noise can make it far too light.", "The magnetic cell is 4 times as large as the crystal's primitive cell. That folds the bands, so the next band can be the same one, brought from another wavevector.", "In reality an actinide's 5f bands are much changed by spin–orbit coupling and by correlation, which are left out, so the figures for any edge that is made of them are only a rough guide.", "The remaining notes are on the crystal's structure and ground state.", "A partly filled 5f shell has several states in r²SCAN, and a calculation can end in one that is up to 0.1 eV per atom above the lowest, with another gap and another ranking of the magnetic orders.", "r²SCAN puts the filled 5f levels of plutonium too high and the empty ones too low, so the real gap may be much wider than r²SCAN's.", "With spin–orbit coupling a gap in r²SCAN+rVV10 is usually too narrow, so it needn't be nearer the real one than the gap without.", "r²SCAN+rVV10 can choose the wrong magnetic order, or give one to a crystal that really has none."], "caution": "Some of these results are doubtful; see the notes after them.", "values": {"electron_mass_mₑ": 18, "electron_masses_by_direction_mₑ": {"along a": 9.7, "along b": 18, "normal to the ab plane": "over 50"}, "electron_density_of_states_mass_mₑ": 14, "effective_density_of_conduction_states_at_300_K_per_cm3": 1.3e+21, "distance_to_the_next_conduction_band_of_its_spin_eV": 0.0, "hole_mass_mₑ": "over 50", "hole_masses_by_direction_mₑ": {"along a": "over 50", "along b": "over 50", "normal to the ab plane": "over 50"}, "hole_density_of_states_mass_mₑ": 24, "effective_density_of_valence_states_at_300_K_per_cm3": 2.9e+21, "distance_to_the_next_valence_band_of_its_spin_eV": 0.0}, "structure": {"cell": {"a": 7.032, "b": 12.188, "c": 7.625, "beta": 107.97}, "sites": [["K", "2a", 0, 0, 0], ["K", "4g", 0, 0.3321, 0], ["In", "2d", 0, 0.5, 0.5], ["Pu", "4h", 0, 0.1664, 0.5], ["S", "4i", 0.2473, 0, 0.7043], ["S", "8j", 0.2281, 0.3396, 0.7039]], "relaxed_in": "r²SCAN+rVV10", "starting_structure": "a calculated one from the Alexandria database"}, "ground_state": {"method": "r²SCAN+rVV10", "program": "dft", "energy_above_hull_meV_per_atom": 34, "magnetic_order": "antiferromagnetic"}, "notes_on_the_results": {"notes": ["Electrons: 9.72 mₑ along a, 17.8 along b and 240 normal to the ab plane, with a harmonic mean of 18.4. Their density-of-states mass, with all bands and valleys, is 13.9 mₑ. At the edge's own wavevector, the next band of its spin lies 0.08 eV higher. Among the states within 0.1 eV of the edge, that vertical distance falls to zero.", "Holes: 110 mₑ along a, 310 along b and 4200 normal to the ab plane, with a harmonic mean of 240. Their density-of-states mass, with all bands and valleys, is 23.7 mₑ. At the edge's own wavevector, the next band of its spin lies 0.01 eV lower. Among the states within 0.1 eV of the edge, that vertical distance falls to zero.", "The gap of these bands, 0.89 eV, is well under HSE06's, 2.23, so their edges may be other states than the real ones, or have other shapes.", "The interpolation failed our checks on a uniform k-mesh of 48 points, so these masses are from one of 120, with any finer points near the band edges.", "A check of the slopes at some points suggests that the interpolation makes the holes about 8% too heavy.", "The remaining notes are on the crystal's structure and ground state.", "The ground state's moments on plutonium are the spins alone, without the orbital moments that spin–orbit coupling brings. The real moments on plutonium, and their order, may be quite different, or they may vanish.", "In its magnetic order, a distortion shifts atoms by up to 0.02 Å, which is averaged out in the structure that is given.", "The ground state's band edges weren't searched for again with spin–orbit coupling, so its gap with that may be too wide."], "on_the_method": {"known_error": "We have no test on magnets or on bands as narrow as its electrons' and holes', whose masses depend strongly on the functional, and whose real carriers often hop as small polarons."}}, "run_times": {"this_property": ["r²SCAN+rVV10 single point with band energies, 23 runs (48 atoms, 48 k-points, spin-polarised): from 6.0 min (bands at 2 k-points) to 86 min (bands at 210 k-points) on 16 vCPUs, summing to 10 h.", "BoltzTraP2, band interpolation and Boltzmann transport (48 atoms, 46 bands, 329 irreducible k-points): 41 s on 4 vCPUs (AMD EPYC).", "BoltzTraP2, band interpolation and Boltzmann transport (48 atoms, 46 bands, 1,462 irreducible k-points): 89 s on 32 vCPUs (AMD EPYC).", "Together these used 165 vCPU-hours."]}}